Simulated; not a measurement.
{"formula": "Ba2CaPtO6", "space_group": "Fm-3m", "property": "magnetic ordering temperature, exchange couplings and magnons", "method": {"name": "r²SCAN linear response, with a classical Monte Carlo", "program": "The DFT code and UppASD 6.0.2"}, "notes": ["These values belong to the calculated collinear order, which may well not be the real one, and another order would have others.", "The spins are turned slightly, with all the electrons free to relax, and the energy is mapped on E = −Σ J e·e over pairs of unit vectors, so a positive J favours parallel spins.", "The Curie–Weiss temperature is much rougher than an ordering temperature, and can have the wrong sign where couplings compete.", "A coupling's neighbours are the number of such pairs that an atom of its first site has, on average.", "The values leave out spin–orbit coupling.", "The remaining notes are on the crystal's structure and ground state.", "Without a U, r²SCAN can turn an insulating oxide or halide with moments into a metal.", "The magnetic orders were compared without spin–orbit coupling, which is strong on Pt, and can change which is lowest.", "r²SCAN can give a metal moments that are too large, or that the real one lacks, and can choose the wrong order."], "caution": "Some of these results are doubtful; see the notes after them.", "structure": {"cell": {"a": 8.373}, "sites": [["Ba", "8c", 0.25, 0.25, 0.25], ["Ca", "4a", 0, 0, 0], ["Pt", "4b", 0.5, 0.5, 0.5], ["O", "24e", 0.268, 0, 0]], "relaxed_in": "r²SCAN", "starting_structure": "a calculated one from the Open Quantum Materials Database"}, "values": {"curie_temperature_K": 220, "mean_field_temperature_K": 292, "curie_weiss_temperature_K": 292, "model_keeps_the_order": true, "magnon_bandwidth_meV": 110, "spin_wave_stiffness_meV_Å2": 342, "exchange_stiffness_pJ_per_m": 1.9, "mean_spins_with_what_they_induce_μB": {"Pt": 2.0}, "chief_couplings": [{"pair": "Pt–Pt", "distance_Å": 5.92, "neighbours": 12, "J_meV": 7.19}, {"pair": "Pt–Pt", "distance_Å": 8.37, "neighbours": 6, "J_meV": -1.07}, {"pair": "Pt–Pt", "distance_Å": 10.25, "neighbours": 24, "J_meV": -0.12}]}, "ground_state": {"method": "r²SCAN", "program": "dft", "energy_above_hull_meV_per_atom": 0, "magnetic_order": "ferromagnetic"}, "notes_on_the_results": {"notes": ["An oxide or a halide without a gap is often a false metal, whose couplings can be far from the real crystal's.", "In this calculation it is a metal. The moment on O (0.19 μB) counts as induced, and not as a spin. Induced moments are by Hirshfeld's partitioning.", "All of one atom's couplings add up to: Pt +75.5 meV. The model fades them out between 12 and 24 Å, and each sum is of the faded ones, though the chief couplings are given whole.", "In the model this order is stable against every small turn, so no spiral, canting or other order lies lower.", "The magnons are from linear spin-wave theory without anisotropy. The higher magnons would be broadened by the electrons' spin flips.", "The response is on a k-mesh of 729 points, with a smearing of 0.1 eV.", "A metal's distant couplings converge slowly. In our test on 142 metals of up to 16 atoms, by the force theorem, a k-mesh 1.5 times as fine, with the couplings faded out by 36 Å, changed the mean-field temperature by a median 1%. It changed those stiffnesses and magnon speeds that we would give as values by a median 3%, and one in ten by over 14%, and it reversed the order's stability against small turns in 9 of the metals.", "The remaining notes are on the crystal's structure and ground state.", "By the formula's charges, its Pt has four 5d electrons, and in an octahedron spin–orbit coupling usually leaves such an ion with no moment (J = 0). So the real crystal may well have no moments on Pt, and no order of them. In our tests K₂OsBr₆ and Ba₂YIrO₆ kept their moments even with the coupling, though both are really non-magnetic (Warzanowski et al., doi:10.1103/PhysRevB.108.125120, 2023; and Hammerath et al., arXiv:1707.06027, 2017)."]}, "run_times": {"this_property": ["r²SCAN single point with exchange couplings (10 atoms, 9×9×9 k-mesh, spin-polarised): 5.7 min on 4 vCPUs (Intel Xeon).", "UppASD, classical Heisenberg Monte Carlo temperature scan with the model's ground state and spin waves (1 spin and 190 couplings per cell, supercells of some thousands of spins): 3.2 min on 2 vCPUs (AMD EPYC).", "Together these used 29 vCPU-minutes."]}}